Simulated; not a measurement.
{"series": "Fluorite oxides with 2 Y on cation sites and 2 Ta on cation sites, in a cell of 32 formula units, stress-free", "what_changes": "the host", "about": "These values are gathered from the members' own records, and the series may have further members that aren't given here. A pair of members is compared in the methods that have both. The methods disagree on it if two put it in opposite orders, each by more than any stated margin, and it's otherwise too close to tell if one is within that margin. Signs are counted likewise. A percentage is null where the mean size is within the margin. Agreement between methods doesn't show that they're right.", "quantities": [{"quantity": "the monoclinic (P2₁/c) phase's energy over the polar phase's, in meV per formula unit", "methods_and_checks": ["DFT, from structures that the learned potential PET-MAD proposed. Each semilocal functional has its own relaxations, and any other method is a single point on those of r²SCAN+rVV10. The nearest checks against measurements follow, for r²SCAN+rVV10. The tetragonal phase's energy over the monoclinic's at 0 K, against the heats of that change in hot HfO2 and ZrO2: 28% too high on 2 values (mark 30%); the change is 98% off. This missed our marks. Whether the dopants with which one lab found a high remanent polarisation (Y, La, Sr, Ba, Nd, Sm and Er) favour polar over monoclinic HfO2, at 6.25%, more than those with a low one (Al, Ga, In, Mg, Co and Ni): 42 of 42 pairs go the right way. This met our marks. The order within either group wasn't tested. Which way HfO2's phases move with more Y, Sr, Ba, Mg or Ce, against experiment: 5 of 6 go the right way. This met our marks. The wrong one is Mg's."], "members": [{"member": "Hf0.5Zr0.5O2", "r²SCAN+rVV10": -32.4, "r²SCAN": -49.0, "PBEsol": -50.2, "LDA": -37.9, "HSE06": -59.0}, {"member": "HfO2", "r²SCAN+rVV10": -36.8, "r²SCAN": -53.9, "PBEsol": -53.7, "LDA": -42.3, "HSE06": -62.1}, {"member": "ZrO2", "r²SCAN+rVV10": -28.4, "r²SCAN": -44.2, "PBEsol": -46.9, "LDA": -33.8, "HSE06": -55.5}], "agreement": {"margin": 2.0, "all methods": {"on_each_member's_sign": {"agree": 3, "disagree": 0}, "on_each_pair's_order": {"agree": 3, "disagree": 0}}, "r²SCAN against r²SCAN+rVV10": {"on_each_member's_sign": {"agree": 3, "disagree": 0}, "on_each_pair's_order": {"agree": 3, "disagree": 0}, "mean_difference": -16.5, "mean_absolute_difference_as_percent_of_the_mean_size": 50.7, "mean_absolute_difference_in_changes_between_members_as_percent_of_their_mean_size": 15.5}, "PBEsol against r²SCAN+rVV10": {"on_each_member's_sign": {"agree": 3, "disagree": 0}, "on_each_pair's_order": {"agree": 3, "disagree": 0}, "mean_difference": -17.7, "mean_absolute_difference_as_percent_of_the_mean_size": 54.5, "mean_absolute_difference_in_changes_between_members_as_percent_of_their_mean_size": 19.0}, "LDA against r²SCAN+rVV10": {"on_each_member's_sign": {"agree": 3, "disagree": 0}, "on_each_pair's_order": {"agree": 3, "disagree": 0}, "mean_difference": -5.47, "mean_absolute_difference_as_percent_of_the_mean_size": 16.8, "mean_absolute_difference_in_changes_between_members_as_percent_of_their_mean_size": 1.2}, "HSE06 against r²SCAN+rVV10": {"on_each_member's_sign": {"agree": 3, "disagree": 0}, "on_each_pair's_order": {"agree": 3, "disagree": 0}, "mean_difference": -26.3, "mean_absolute_difference_as_percent_of_the_mean_size": 80.9, "mean_absolute_difference_in_changes_between_members_as_percent_of_their_mean_size": 21.4}}}, {"quantity": "the tetragonal (P4₂/nmc) phase's energy over the polar phase's, in meV per formula unit", "methods_and_checks": ["DFT, from structures that the learned potential PET-MAD proposed. Each semilocal functional has its own relaxations, and any other method is a single point on those of r²SCAN+rVV10. The nearest checks against measurements follow, for r²SCAN+rVV10. The tetragonal phase's energy over the monoclinic's at 0 K, against the heats of that change in hot HfO2 and ZrO2: 28% too high on 2 values (mark 30%); the change is 98% off. This missed our marks. Whether the dopants with which one lab found a high remanent polarisation (Y, La, Sr, Ba, Nd, Sm and Er) favour polar over monoclinic HfO2, at 6.25%, more than those with a low one (Al, Ga, In, Mg, Co and Ni): 42 of 42 pairs go the right way. This met our marks. The order within either group wasn't tested. Which way HfO2's phases move with more Y, Sr, Ba, Mg or Ce, against experiment: 5 of 6 go the right way. This met our marks. The wrong one is Mg's."], "members": [{"member": "Hf0.5Zr0.5O2", "r²SCAN+rVV10": 37.5, "r²SCAN": 38.6, "PBEsol": 36.3, "LDA": 25.1, "HSE06": 38.1}, {"member": "HfO2", "note": "Its own record lists a doubt. The cell that is listed as tetragonal is so only on average. It has distorted with the cell's own period, and only 64% of the Hf and Zr that could have eight bonds keep them. An undistorted tetragonal phase would lie higher.", "r²SCAN+rVV10": 56.8, "r²SCAN": 55.8, "PBEsol": 53.5, "LDA": 49.1, "HSE06": 51.3}, {"member": "ZrO2", "r²SCAN+rVV10": 16.9, "r²SCAN": 19.5, "PBEsol": 17.7, "LDA": 2.9, "HSE06": 21.6}], "agreement": {"margin": 2.0, "all methods": {"on_each_member's_sign": {"agree": 3, "disagree": 0}, "on_each_pair's_order": {"agree": 3, "disagree": 0}}, "r²SCAN against r²SCAN+rVV10": {"on_each_member's_sign": {"agree": 3, "disagree": 0}, "on_each_pair's_order": {"agree": 3, "disagree": 0}, "mean_difference": 0.9, "mean_absolute_difference_as_percent_of_the_mean_size": 4.2, "mean_absolute_difference_in_changes_between_members_as_percent_of_their_mean_size": 9.0}, "PBEsol against r²SCAN+rVV10": {"on_each_member's_sign": {"agree": 3, "disagree": 0}, "on_each_pair's_order": {"agree": 3, "disagree": 0}, "mean_difference": -1.23, "mean_absolute_difference_as_percent_of_the_mean_size": 4.8, "mean_absolute_difference_in_changes_between_members_as_percent_of_their_mean_size": 10.3}, "LDA against r²SCAN+rVV10": {"on_each_member's_sign": {"agree": 3, "disagree": 0}, "on_each_pair's_order": {"agree": 3, "disagree": 0}, "mean_difference": -11.4, "mean_absolute_difference_as_percent_of_the_mean_size": 30.7, "mean_absolute_difference_in_changes_between_members_as_percent_of_their_mean_size": 15.8}, "HSE06 against r²SCAN+rVV10": {"on_each_member's_sign": {"agree": 3, "disagree": 0}, "on_each_pair's_order": {"agree": 3, "disagree": 0}, "mean_difference": -0.0667, "mean_absolute_difference_as_percent_of_the_mean_size": 9.7, "mean_absolute_difference_in_changes_between_members_as_percent_of_their_mean_size": 25.6}}}, {"quantity": "the polar phase's gap, in eV", "methods_and_checks": ["DFT, from structures that the learned potential PET-MAD proposed. Each semilocal functional has its own relaxations, and any other method is a single point on those of r²SCAN+rVV10. The gap counts a defect's level. The nearest checks against measurements follow. The HSE06 gap, against a film of Hf0.5Zr0.5O2: 6% too high on 1 value (mark 10%). This met our marks."], "members": [{"member": "Hf0.5Zr0.5O2", "r²SCAN+rVV10": 4.19, "r²SCAN": 4.2, "PBEsol": 3.69, "LDA": 3.69, "HSE06": 5.33}, {"member": "HfO2", "r²SCAN+rVV10": 4.24, "r²SCAN": 4.24, "PBEsol": 3.73, "LDA": 3.73, "HSE06": 5.39}, {"member": "ZrO2", "r²SCAN+rVV10": 4.15, "r²SCAN": 4.16, "PBEsol": 3.64, "LDA": 3.65, "HSE06": 5.27}], "agreement": {"margin": 0.03, "all methods": {"on_each_member's_sign": {"agree": 3, "disagree": 0}, "on_each_pair's_order": {"agree": 3, "disagree": 0}}, "r²SCAN against r²SCAN+rVV10": {"on_each_member's_sign": {"agree": 3, "disagree": 0}, "on_each_pair's_order": {"agree": 3, "disagree": 0}, "mean_difference": 0.00667, "mean_absolute_difference_as_percent_of_the_mean_size": 0.2, "mean_absolute_difference_in_changes_between_members_as_percent_of_their_mean_size": 11.1}, "PBEsol against r²SCAN+rVV10": {"on_each_member's_sign": {"agree": 3, "disagree": 0}, "on_each_pair's_order": {"agree": 3, "disagree": 0}, "mean_difference": -0.507, "mean_absolute_difference_as_percent_of_the_mean_size": 12.1, "mean_absolute_difference_in_changes_between_members_as_percent_of_their_mean_size": 11.1}, "LDA against r²SCAN+rVV10": {"on_each_member's_sign": {"agree": 3, "disagree": 0}, "on_each_pair's_order": {"agree": 3, "disagree": 0}, "mean_difference": -0.503, "mean_absolute_difference_as_percent_of_the_mean_size": 12.0, "mean_absolute_difference_in_changes_between_members_as_percent_of_their_mean_size": 11.1}, "HSE06 against r²SCAN+rVV10": {"on_each_member's_sign": {"agree": 3, "disagree": 0}, "on_each_pair's_order": {"agree": 3, "disagree": 0}, "mean_difference": 1.14, "mean_absolute_difference_as_percent_of_the_mean_size": 27.1, "mean_absolute_difference_in_changes_between_members_as_percent_of_their_mean_size": 33.3}}}, {"quantity": "the barrier to uniform reversal by the tetragonal structure, in meV per formula unit", "methods_and_checks": ["DFT, from structures that the learned potential PET-MAD proposed. Each semilocal functional has its own relaxations, and any other method is a single point on those of r²SCAN+rVV10. A barrier is its top over the starting state, so it leaves out the larger climb from any lower structure on the way. Barriers have no measured values. The nearest checks against measurements follow, for r²SCAN+rVV10. The steepest slope of a uniform reversal's energy against its polarisation, on the route where it's least, against the coercive fields along c of (111) HfO2 films with Ce, Y or Zr: 7.7 times as large on 5 values (mark 50%). This missed our marks. Films switch by nuclei and moving walls."], "members": [{"member": "Hf0.5Zr0.5O2", "r²SCAN+rVV10": 52.9, "r²SCAN": 51.5, "PBEsol": 50.7, "LDA": 45.7, "HSE06": 50.6}, {"member": "HfO2", "r²SCAN+rVV10": 69.5, "r²SCAN": 68.0, "PBEsol": 65.1, "LDA": 64.3, "HSE06": 64.5}, {"member": "ZrO2", "r²SCAN+rVV10": 35.4, "r²SCAN": 33.7, "PBEsol": 35.2, "LDA": 32.9, "HSE06": 34.4}], "agreement": {"margin": 2.0, "all methods": {"on_each_member's_sign": {"agree": 3, "disagree": 0}, "on_each_pair's_order": {"agree": 3, "disagree": 0}}, "r²SCAN against r²SCAN+rVV10": {"on_each_member's_sign": {"agree": 3, "disagree": 0}, "on_each_pair's_order": {"agree": 3, "disagree": 0}, "mean_difference": -1.53, "mean_absolute_difference_as_percent_of_the_mean_size": 2.9, "mean_absolute_difference_in_changes_between_members_as_percent_of_their_mean_size": 0.9}, "PBEsol against r²SCAN+rVV10": {"on_each_member's_sign": {"agree": 3, "disagree": 0}, "on_each_pair's_order": {"agree": 3, "disagree": 0}, "mean_difference": -2.27, "mean_absolute_difference_as_percent_of_the_mean_size": 4.3, "mean_absolute_difference_in_changes_between_members_as_percent_of_their_mean_size": 12.3}, "LDA against r²SCAN+rVV10": {"on_each_member's_sign": {"agree": 3, "disagree": 0}, "on_each_pair's_order": {"agree": 3, "disagree": 0}, "mean_difference": -4.97, "mean_absolute_difference_as_percent_of_the_mean_size": 9.4, "mean_absolute_difference_in_changes_between_members_as_percent_of_their_mean_size": 13.8}, "HSE06 against r²SCAN+rVV10": {"on_each_member's_sign": {"agree": 3, "disagree": 0}, "on_each_pair's_order": {"agree": 3, "disagree": 0}, "mean_difference": -2.77, "mean_absolute_difference_as_percent_of_the_mean_size": 5.3, "mean_absolute_difference_in_changes_between_members_as_percent_of_their_mean_size": 11.7}}}, {"quantity": "the barrier to uniform reversal across the cation planes, in meV per formula unit", "methods_and_checks": ["DFT, from structures that the learned potential PET-MAD proposed. Each semilocal functional has its own relaxations, and any other method is a single point on those of r²SCAN+rVV10. A barrier is its top over the starting state, so it leaves out the larger climb from any lower structure on the way. Barriers have no measured values. The nearest checks against measurements follow, for r²SCAN+rVV10. The steepest slope of a uniform reversal's energy against its polarisation, on the route where it's least, against the coercive fields along c of (111) HfO2 films with Ce, Y or Zr: 7.7 times as large on 5 values (mark 50%). This missed our marks. Films switch by nuclei and moving walls."], "members": [{"member": "Hf0.5Zr0.5O2", "r²SCAN+rVV10": 143.8, "r²SCAN": 156.2, "PBEsol": 146.7, "LDA": 143.9, "HSE06": 175.3}, {"member": "HfO2", "r²SCAN+rVV10": 160.4, "r²SCAN": 173.2, "PBEsol": 162.2, "LDA": 159.3, "HSE06": 190.8}, {"member": "ZrO2", "r²SCAN+rVV10": 126.5, "r²SCAN": 138.7, "PBEsol": 131.6, "LDA": 128.8, "HSE06": 159.7}], "agreement": {"margin": 2.0, "all methods": {"on_each_member's_sign": {"agree": 3, "disagree": 0}, "on_each_pair's_order": {"agree": 3, "disagree": 0}}, "r²SCAN against r²SCAN+rVV10": {"on_each_member's_sign": {"agree": 3, "disagree": 0}, "on_each_pair's_order": {"agree": 3, "disagree": 0}, "mean_difference": 12.5, "mean_absolute_difference_as_percent_of_the_mean_size": 8.7, "mean_absolute_difference_in_changes_between_members_as_percent_of_their_mean_size": 1.8}, "PBEsol against r²SCAN+rVV10": {"on_each_member's_sign": {"agree": 3, "disagree": 0}, "on_each_pair's_order": {"agree": 3, "disagree": 0}, "mean_difference": 3.27, "mean_absolute_difference_as_percent_of_the_mean_size": 2.3, "mean_absolute_difference_in_changes_between_members_as_percent_of_their_mean_size": 9.7}, "LDA against r²SCAN+rVV10": {"on_each_member's_sign": {"agree": 3, "disagree": 0}, "on_each_pair's_order": {"agree": 3, "disagree": 0}, "mean_difference": 0.433, "mean_absolute_difference_as_percent_of_the_mean_size": 0.8, "mean_absolute_difference_in_changes_between_members_as_percent_of_their_mean_size": 10.0}, "HSE06 against r²SCAN+rVV10": {"on_each_member's_sign": {"agree": 3, "disagree": 0}, "on_each_pair's_order": {"agree": 3, "disagree": 0}, "mean_difference": 31.7, "mean_absolute_difference_as_percent_of_the_mean_size": 22.1, "mean_absolute_difference_in_changes_between_members_as_percent_of_their_mean_size": 8.3}}}, {"quantity": "the barrier on the lowest free path found, in meV per formula unit", "methods_and_checks": ["DFT, from structures that the learned potential PET-MAD proposed. Each semilocal functional has its own relaxations, and any other method is a single point on those of r²SCAN+rVV10. A barrier is its top over the starting state, so it leaves out the larger climb from any lower structure on the way. On a free path the rows of atoms needn't reverse in step, so its barrier depends on the cell's size. The main method is r²SCAN+rVV10. The other methods have only the saddle that is highest in the main one. Barriers have no measured values. The nearest checks against measurements follow, for r²SCAN+rVV10. The steepest slope of a uniform reversal's energy against its polarisation, on the route where it's least, against the coercive fields along c of (111) HfO2 films with Ce, Y or Zr: 7.7 times as large on 5 values (mark 50%). This missed our marks. Films switch by nuclei and moving walls."], "members": [{"member": "Hf0.5Zr0.5O2", "r²SCAN+rVV10": 46.9, "r²SCAN": 45.6, "PBEsol": 45.2, "LDA": 42.6, "HSE06": 44.7}, {"member": "HfO2", "r²SCAN+rVV10": 56.6, "PBEsol": 56.4, "LDA": 56.4}, {"member": "ZrO2", "r²SCAN+rVV10": 31.6, "r²SCAN": 30.3, "PBEsol": 31.7, "LDA": 28.5, "HSE06": 30.7}]}, {"quantity": "the polarisation that reverses by the tetragonal structure, in μC/cm²", "methods_and_checks": ["DFT, from structures that the learned potential PET-MAD proposed. Each semilocal functional has its own relaxations, and any other method is a single point on those of r²SCAN+rVV10. The nearest checks against measurements follow, for r²SCAN+rVV10. The polarisation by the tetragonal route, against spontaneous ones inferred from Y-doped HfO2 films: 12% off on 3 values (mark 20%). This met our marks. That polarisation, against √3 times the remanent one of (111) HfO2 films with Ce, Y or Zr: 2.1 times as large on 5 values (mark 20%); the changes are 46% off; 2 of 2 go the right way. This missed our marks. A remanent value counts only the part of a film that is polar and switches."], "members": [{"member": "Hf0.5Zr0.5O2", "r²SCAN+rVV10": 53.1, "r²SCAN": 51.0, "PBEsol": 53.7, "LDA": 56.0}, {"member": "HfO2", "r²SCAN+rVV10": 53.5, "r²SCAN": 51.4, "PBEsol": 53.8, "LDA": 56.3}, {"member": "ZrO2", "r²SCAN+rVV10": 52.9, "r²SCAN": 50.8, "PBEsol": 53.7, "LDA": 55.8}], "agreement": {"margin": 0.3, "all methods": {"on_each_member's_sign": {"agree": 3, "disagree": 0}, "on_each_pair's_order": {"agree": 0, "disagree": 0, "too_close_to_tell": 3}}, "r²SCAN against r²SCAN+rVV10": {"on_each_member's_sign": {"agree": 3, "disagree": 0}, "on_each_pair's_order": {"agree": 2, "disagree": 0, "too_close_to_tell": 1}, "mean_difference": -2.1, "mean_absolute_difference_as_percent_of_the_mean_size": 3.9, "mean_absolute_difference_in_changes_between_members_as_percent_of_their_mean_size": 0.0}, "PBEsol against r²SCAN+rVV10": {"on_each_member's_sign": {"agree": 3, "disagree": 0}, "on_each_pair's_order": {"agree": 0, "disagree": 0, "too_close_to_tell": 3}, "mean_difference": 0.567, "mean_absolute_difference_as_percent_of_the_mean_size": 1.1, "mean_absolute_difference_in_changes_between_members_as_percent_of_their_mean_size": 83.3}, "LDA against r²SCAN+rVV10": {"on_each_member's_sign": {"agree": 3, "disagree": 0}, "on_each_pair's_order": {"agree": 1, "disagree": 0, "too_close_to_tell": 2}, "mean_difference": 2.87, "mean_absolute_difference_as_percent_of_the_mean_size": 5.4, "mean_absolute_difference_in_changes_between_members_as_percent_of_their_mean_size": 16.7}}}, {"quantity": "the polarisation that reverses across the cation planes, in μC/cm²", "methods_and_checks": ["DFT, from structures that the learned potential PET-MAD proposed. Each semilocal functional has its own relaxations, and any other method is a single point on those of r²SCAN+rVV10. The nearest checks against measurements follow, for r²SCAN+rVV10. The polarisation by the tetragonal route, against spontaneous ones inferred from Y-doped HfO2 films: 12% off on 3 values (mark 20%). This met our marks. That polarisation, against √3 times the remanent one of (111) HfO2 films with Ce, Y or Zr: 2.1 times as large on 5 values (mark 20%); the changes are 46% off; 2 of 2 go the right way. This missed our marks. A remanent value counts only the part of a film that is polar and switches."], "members": [{"member": "Hf0.5Zr0.5O2", "r²SCAN+rVV10": 67.4, "r²SCAN": 68.8, "PBEsol": 67.1, "LDA": 66.9}, {"member": "HfO2", "r²SCAN+rVV10": 67.9, "r²SCAN": 69.4, "PBEsol": 67.8, "LDA": 67.4}, {"member": "ZrO2", "r²SCAN+rVV10": 66.8, "r²SCAN": 68.3, "PBEsol": 66.6, "LDA": 66.4}], "agreement": {"margin": 0.3, "all methods": {"on_each_member's_sign": {"agree": 3, "disagree": 0}, "on_each_pair's_order": {"agree": 3, "disagree": 0}}, "r²SCAN against r²SCAN+rVV10": {"on_each_member's_sign": {"agree": 3, "disagree": 0}, "on_each_pair's_order": {"agree": 3, "disagree": 0}, "mean_difference": 1.47, "mean_absolute_difference_as_percent_of_the_mean_size": 2.2, "mean_absolute_difference_in_changes_between_members_as_percent_of_their_mean_size": 9.1}, "PBEsol against r²SCAN+rVV10": {"on_each_member's_sign": {"agree": 3, "disagree": 0}, "on_each_pair's_order": {"agree": 3, "disagree": 0}, "mean_difference": -0.2, "mean_absolute_difference_as_percent_of_the_mean_size": 0.3, "mean_absolute_difference_in_changes_between_members_as_percent_of_their_mean_size": 18.2}, "LDA against r²SCAN+rVV10": {"on_each_member's_sign": {"agree": 3, "disagree": 0}, "on_each_pair's_order": {"agree": 3, "disagree": 0}, "mean_difference": -0.467, "mean_absolute_difference_as_percent_of_the_mean_size": 0.7, "mean_absolute_difference_in_changes_between_members_as_percent_of_their_mean_size": 9.1}}}]}